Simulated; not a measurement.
{"formula": "Ag2HgSnTe2Se2", "space_group": "C2", "property": "point defect", "of": {"defect": "Se vacancy"}, "method": {"name": "HSE06 supercell at one k-point, with the atoms held where r²SCAN+rVV10 left them after a search in PBEsol, and corrected for its size", "program": "VASP 6.6.1, with our DFT code for the band gap and the permittivities, and pydefect 0.10.1 for the correction", "known_error": "Seven anion vacancies' levels were 0.5 eV from measured ones on average."}, "notes": ["The remaining notes are on the crystal's structure and ground state.", "r²SCAN+rVV10 puts Cu's and Ag's filled d levels too high, so such a compound's gap is typically 0.6 to 1.1 eV too narrow, and can close.", "With spin–orbit coupling a gap in r²SCAN+rVV10 is usually too narrow, so it needn't be nearer the real one than the gap without."], "caution": "Some of these results are doubtful; see the notes after them.", "structure": {"cell": {"a": 13.912, "b": 6.209, "c": 6.188, "beta": 115.49}, "sites": [["Ag", "4c", 0.248, 0, 0.2865], ["Hg", "2a", 0, 0.5561, 0], ["Sn", "2b", 0, 0.0571, 0.5], ["Te", "4c", 0.1367, 0.7865, 0.861], ["Se", "4c", 0.1193, 0.2726, 0.3583]], "relaxed_in": "r²SCAN+rVV10", "starting_structure": "a calculated one from the Open Quantum Materials Database"}, "values": {"host_band_gap_eV": 0.45, "stable_charges": [0], "further_charges_may_be_stable": true, "transition_levels": []}, "ground_state": {"method": "r²SCAN+rVV10", "program": "our DFT code", "energy_above_hull_meV_per_atom": 39, "magnetic_order": "none"}, "notes_on_the_results": {"notes": ["Charges from +2 to 0 were calculated, in a supercell of 48 atoms whose images lie 11.7 Å apart. There, at one mean-value k-point, away from Γ, VASP relaxed six defect structures with PBEsol, and then, with r²SCAN+rVV10, the best at each charge that the defect held. A relaxation stops, often at its first step in the second functional, once it is predicted to gain under 4 meV more in the first or 8 meV in the second, and that gain is counted. One that runs out of steps may have up to 50 meV left. The size correction (after Kumagai and Oba) uses a static permittivity taken as 14.1 to 17.1 by axis. In our DFT code's perturbation theory with r²SCAN a polar vibration is too near zero in frequency to fix the permittivity, and that vibration is taken as real and very soft. That functional gives this crystal a direct gap of only 0.13 eV, so the permittivity is a rough one, from a coarse k-mesh that avoids the points of high symmetry.", "VASP then ran HSE06 on one of the defect's structures and on the perfect cell, with the atoms held. Those are the states that were stable in r²SCAN or might become so, and the hybrid hasn't tested any other charge. The valence-band top is the perfect cell's highest level, moved by r²SCAN's step from its k-point to the true top, and the gap of 0.5 eV is HSE06's by our DFT code. Spin–orbit coupling is left out, and may narrow that gap by up to a few tenths of an eV.", "The defect is neutral at every Fermi level, with no level found in the gap. No positive state was found to be stable in the gap. No negative state was found to be stable in the gap.", "Counting from the valence-band top, the study from r²SCAN+rVV10's energies, in the same gap, has no level in the gap.", "At a charge of 0, its nearest Sn (at first 2.56 Å away) moves about 0.55 Å inwards, its 2 nearest Ag (at first 2.60 to 2.64 Å away) move by 0.6 to 0.9 Å outwards, and its nearest Hg (at first 2.76 Å away) moves about 0.6 Å outwards.", "No run was made at a negative charge, since the search stops where PBEsol shows no level of the defect's own for more electrons, so such a state isn't ruled out.", "The remaining notes are on the crystal's structure and ground state.", "The crystal's relaxation moved far from the starting structure."]}, "run_times": {"this_property": ["Our DFT code, r²SCAN single point, 2 runs (8 atoms): 8 s (36 k-points) and 21 s (144 k-points) on 4 vCPUs (AMD EPYC).", "Our DFT code, r²SCAN single point with band energies (8 atoms, 96 k-points, bands at 141 k-points): 19 s on 16 vCPUs (AMD EPYC).", "Our DFT code, r²SCAN single point with band energies, 2 runs (8 atoms, 96 k-points, bands at 5 k-points): 23 to 25 s each on 4 vCPUs (AMD EPYC).", "Our DFT code, HSE06 single point with band energies, 2 runs (8 atoms, 60 k-points): 96 s (bands at 1 k-point) and 2.5 min (bands at 5 k-points) on 16 vCPUs.", "Our DFT code, HSE06 single point (8 atoms, 60 k-points): 2.1 min on 16 vCPUs (AMD EPYC).", "Our DFT code, r²SCAN single point with band energies (8 atoms, 75 k-points, bands at 4 k-points): 12 s on 4 vCPUs (AMD EPYC 9R45).", "Our DFT code, r²SCAN DFPT permittivity and Born charges with their ground state (8 atoms, 32 k-points): 10 min on 4 vCPUs (Intel Xeon 6975P-C).", "Our DFT code, r²SCAN DFPT Γ-point phonons with their ground state (8 atoms, 32 k-points): 97 s on 4 vCPUs (Intel Xeon 6975P-C).", "pydefect, finite-size charge corrections, 3 runs: 2 to 4 s each on 4 vCPUs, summing to 8 s.", "Its runs, timed or not, include those on the perfect crystal, and the semilocal search for the defect's structures."]}}